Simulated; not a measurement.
{"material": "P4/mmm TiAlN₂(001) [rock salt (100)] on Fm-3m YSe(100)", "family": "joints between two conductors", "design": {"substrate": "YSe", "film": "TiAlN2", "fit": 1}, "method": "One abrupt interface between two stoichiometric slabs in vacuum, at 0 K, with the film strained to the substrate. Indices are on the axes of each space group's standard setting. Each crystal was relaxed beforehand in r²SCAN+rVV10 in VASP. The learned potential PET-MAD ranked its faces and endings, and with D3 chose the arrangement, and but for magnetic metals and some other magnets set the film's thinning and inner displacements and each slab's far face, which DFT holds as they are. r²SCAN+rVV10 in our DFT code (PAW, 480 eV, dipole correction) relaxed up to 6 Å on each side of the interface, and the same atoms of each slab alone, for up to three pairs of endings. The values are those of the pair with the highest work of separation less the cost of its two cuts, which is the potential's less what the bare slabs gain in DFT.", "check_against_measurements": {"summary": "The works were compared with published values for 30 pairs. The 6 pairs of solid elements, whose values rest on estimated surface energies, were 0.27 J/m² off (root mean square), but the 24 of a metal on a carbide, nitride or boride, mostly measured as liquid drops and then raised by 28% (the median by which the solid metals' calculated surface energies exceed their liquids' measured surface tensions), were 1.3 J/m² too high on average, and their differences hardly beat predicting none (1.15 against 1.26 J/m²). The work functions of 41 faces, nearly all of elements, were 0.31 eV off, and 0.11 eV too low on average. Works between other compounds, and the distance, are unchecked. About a fifth of the library was added after this comparison: most of its magnets, ordered alloys and semimetals, every crystal of over 24 atoms, and those with Pr, Nd or a noble gas.", "properties": {"work of separation": {"bar": "missed, with an error in a change of 1.18 J/m², against a bar of 0.45 and 1.44 for predicting no change", "least_change_taken_as_resolved": "1.45 J/m²"}, "contact potential": {"bar": "missed, with an error in a change of 0.41 eV, against a bar of 0.30 and 0.82 for predicting no change", "least_change_taken_as_resolved": "0.45 eV"}}}, "warnings": ["Under this face, TiAlN₂'s ordered cell has planes with unlike shares of Al and Ti, where a random alloy's are alike. So its bare levels and the values belong to this ordering and ending, and needn't be the alloy's.", "TiAlN₂ is a small ordered cell, which stands for a crystal whose mixed atoms are usually disordered.", "Nothing tests how far the two crystals would react in time, or whether this interface could be grown. Other faces, endings or oxygen contents can give very different values."], "substrate": {"formula": "YSe", "space_group": "Fm-3m", "lattice_lengths_A": [5.742, 5.742, 5.742], "face": "(100)", "cells_in_the_ending": 1, "outer_planes_before_relaxing": "YSe, YSe at 2.9 Å", "on_the_relaxed_bare_face": "each element's outermost atom lies at a depth of 0.0 Å for Se and 0.4 Å for Y", "bare_work_function_eV": 2.65}, "film": {"formula": "TiAlN2", "space_group": "P4/mmm", "lattice_lengths_A": [2.923, 2.923, 4.207], "face": "(001)", "cells_in_the_ending": 1, "outer_planes_before_relaxing": "TiN, AlN at 2.1 Å", "on_the_relaxed_bare_face": "each element's outermost atom lies at a depth of 0.0 Å for N, 0.1 Å for Ti and 2.1 Å for Al", "note": "The lattice lengths are the unstrained crystal's, and the bare levels the strained film's.", "bare_work_function_eV": 1.65}, "fit": "2 cells of TiAlN₂(001) on 1 of YSe(100), with [1-10] along [011], in 16.5 Å² and 34 atoms; the film is strained by −1.8% and −1.8% in the plane and +1.7% along its normal", "values": {"work_of_separation_J_per_m2": 1.3, "shortest_distance_across_A": 2.62, "contact_potential_eV": -1.0}, "standard_errors": {}, "definitions": {"work_of_separation_J_per_m2": "The energy to part the interface into two relaxed slabs, with the film still strained.", "shortest_distance_across_A": "The shortest distance between an atom of the substrate and one of the film.", "contact_potential_eV": "The film's work function less the substrate's, on the bare faces that join."}, "search": ["the learned potential PET-MAD, with D3's dispersion, relaxed 32 placings of 2 pairs of endings, and has a work of separation of 0.98 J/m² for this one", "YSe ends, before relaxing and in one cell of its face, in YSe, YSe at 2.9 Å", "TiAlN₂ ends, before relaxing and in one cell of its face, in TiN, AlN at 2.1 Å", "TiAlN₂'s indices are on its ordered cell's axes, and its (001) is the (100) face of its parent rock salt"], "other_endings": ["in the same DFT with TiAlN₂ ending in AlN, TiN at 2.1 Å, which ranks 0.45 J/m² behind: contact potential −0.23 eV and work of separation 0.85 J/m², with a bare work function of 2.42 eV for TiAlN₂ and N–Y nearest across (its joined cell's furthest atom, of N, moved 0.15 Å)"], "bonding": "shortest distance across 2.62 Å (N–Y, the film's atom first); contacts within 1.17 times their covalent radii and 0.7 Å of both atoms' shortest: N–Y 6.1 per nm² at 2.62 Å", "structure": {"cell_A": [[4.06, 0.0, 0.0], [0.0, 4.06, 0.0], [0.0, 0.0, 38.4]], "symbols": "Y Se Y Se Y Se Y Se Y Se Al N Ti N Al N Ti N Al N Ti N Al N Ti N Al N Ti N Al N Ti N", "substrate_atoms": 10, "positions_from_the_learned_potential_A": [[4.06, 4.06, 6.96], [2.03, 2.03, 6.57], [2.03, 2.02, 9.54], [4.06, 4.06, 9.69], [0.0, 0.0, 12.48], [2.03, 2.03, 12.48], [2.05, 2.04, 15.36], [0.02, 0.01, 15.36], [0.03, 4.06, 18.27], [2.05, 2.03, 18.17], [2.08, 1.97, 31.75], [2.08, 4.0, 31.83], [2.08, 4.0, 29.64], [2.09, 1.97, 29.64], [2.08, 1.97, 27.53], [2.08, 4.0, 27.53], [2.08, 4.0, 25.43], [2.08, 1.97, 25.43], [2.08, 1.97, 23.29], [2.08, 4.0, 23.29], [2.08, 4.0, 21.17], [2.08, 1.97, 21.35], [0.05, 4.0, 31.75], [0.05, 1.97, 31.83], [0.06, 1.97, 29.64], [0.06, 4.0, 29.64], [0.05, 4.0, 27.53], [0.05, 1.97, 27.53], [0.05, 1.97, 25.43], [0.05, 4.0, 25.42], [0.05, 4.0, 23.4], [0.05, 1.97, 23.29], [0.05, 1.97, 21.17], [0.05, 4.0, 20.74]], "relaxed_positions_A": [[4.06, 4.06, 6.96], [2.03, 2.03, 6.57], [2.03, 2.02, 9.54], [4.06, 4.06, 9.69], [0.0, 0.0, 12.48], [2.03, 2.03, 12.48], [2.04, 2.02, 15.39], [0.01, -0.01, 15.36], [0.02, 4.03, 18.31], [2.05, 2.01, 18.19], [2.07, 1.99, 31.64], [2.07, 4.01, 31.73], [2.07, 4.01, 29.53], [2.07, 1.98, 29.53], [2.07, 1.98, 27.42], [2.07, 4.01, 27.42], [2.07, 4.01, 25.28], [2.07, 1.99, 25.29], [2.07, 1.99, 23.12], [2.07, 4.02, 23.14], [2.07, 4.02, 20.97], [2.07, 1.99, 21.17], [0.04, 4.02, 31.64], [0.04, 1.98, 31.73], [0.04, 1.98, 29.53], [0.04, 4.01, 29.53], [0.04, 4.01, 27.42], [0.04, 1.98, 27.42], [0.04, 1.99, 25.28], [0.04, 4.01, 25.29], [0.04, 4.02, 23.1], [0.04, 1.99, 23.14], [0.04, 1.99, 20.97], [0.04, 4.02, 20.93]], "largest_force_eV_per_A": 0.014}, "run_times": ["structure search with the learned potential PET-MAD and D3 (34 atoms): 81 s on 16 vCPUs (AMD EPYC).", "r²SCAN+rVV10 relaxation of a slab in our DFT code, 5 runs (10 to 34 atoms): 42 to 219 s each on 16 vCPUs (Intel Xeon).", "r²SCAN+rVV10 single point of a slab in our DFT code, 5 runs (10 to 34 atoms): 20 to 102 s each on 16 vCPUs (Intel Xeon)."]}